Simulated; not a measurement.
{"material": "amorphous SiO₂/largely crystalline HfO₂ with an oxide layer of 50% Nd and 50% U, at 3.6×10¹⁴ cations/cm²", "family": "thinner and thicker dipole layers between amorphous silica and largely crystalline hafnia", "design": {"dopant": "U", "codopant": "Nd", "share": 50, "cations": 4}, "added_cations_1e14_per_cm2": {"Nd": 1.81, "U": 1.81}, "method": "Learned potentials made this structure. NEP89 quenched the two films, and PET-MAD relaxed them, and then, with every mass set to 25 u, melted the middle of the stack at 5000 K, held it at 3200 K for 4.5 ps, cooled it to 1400 K in 9 ps and then to 100 K, and relaxed it. r²SCAN in our DFT code at 500 eV (PAW, Γ point, dipole correction) then relaxed it for up to 12 steps, towards 0.12 eV/Å. Atoms tagged 0 stayed where the potentials put them, and those tagged 2 moved as one body. The undoped stacks' and crystalline oxides' values were calculated beforehand in our DFT code, with the same PAW files. A threshold shift is the vacuum step of a blank, which is the same stack with a layer of HfO₂, less this stack's. The learned potential is poor for open 4f shells, so it melted La in place of Nd, and only the DFT relaxation tells the two apart. There Nd is trivalent, with its 4f electrons held in the core, so their levels are left out of the gap. The blank's layer has as many cations as this one. What HSE06 adds to the blank is taken from a blank with eight. No cell was tested for whether bonds still join the silica to the hafnia.", "check_against_measurements": "At this dose the method failed its check. With La, Al and Y, mean shifts from the blank were 0.165 V off, where predicting no shift gives 0.166, though the three came out in the measured order. From the stack with no layer, which wasn't the check's zero, they were 0.05 V off. The measured values were interpolated or scaled from other doses, and the other elements and quantities are unchecked at this one. No measured shift was compared for Nd. No measured shift was compared for U.", "limits": "There is no silicon channel, gate metal or fixed charge, and the layer was put at the interface by hand. The potentials have no explicit long-range electrostatics. PET-MAD's energies favour large dipoles more than r²SCAN's do, so it probably exaggerates differences between layers. The slab's free faces can set its gap. The melt's height is fixed by an assumed volume for each oxide, which the added thickness mostly repeats.", "note": "This is one small glass. Its step scatters from glass to glass by 0.6 to 1.2 V, depending on the layer, so only the mean of many is a prediction. A state's shares are as our DFT code divides it among the atoms, and another division would give other shares.", "caution": "Some of these results are doubtful; see the notes after them.", "zero_of_the_shifts": "The blank only adds HfO₂ to HfO₂, which should shift nothing, yet its vacuum step lies 0.21 ± 0.05 V from that of the stack with no layer, for an unknown cause. So the zero of these shifts is unsure by about that much, and those from the blank were mostly more negative than the measured ones.", "threshold_shift_of_all_cells_V": {"mean": -0.228, "standard_error": 0.063, "cells": 125, "mean_from_the_stack_with_no_layer": -0.016}, "r2SCAN": {"vacuum_step_hafnia_less_silica_eV": -1.214, "slab_gap_eV": 1.653, "highest_filled_state_shares": {"O": 0.95, "Si": 0.0, "Hf": 0.04, "U": 0.0, "Nd": 0.0}, "lowest_empty_state_shares": {"O": 0.1, "Si": 0.0, "Hf": 0.0, "U": 0.9, "Nd": 0.0}, "threshold_shift_V": -0.157, "largest_force_left_eV_per_angstrom": 0.058, "dopants": {"Nd": {"effective_coordination_number": 5.63, "oxygen_bond_angstrom": 2.397, "share_of_its_oxygens_on_Si": 0.0, "share_of_its_oxygens_on_Hf": 0.92}, "U": {"effective_coordination_number": 3.69, "oxygen_bond_angstrom": 1.972, "share_of_its_oxygens_on_Si": 0.12, "share_of_its_oxygens_on_Hf": 0.88}}, "Si_O_Si_bridges": 46, "oxygens_on_one_Si": 5, "O_O_bonds": 0}, "structure_from_the_learned_potentials": {"cell_angstrom": [10.5, 10.5, 28.0], "elements": "O O O O O O O O O Si O O Si Si O Si Si Si O O O O O O O Si O O O O O Si O O O O O O O O O O Si Si Si O Si O O O Si O O O Si Si O O Si Si Si O Si O Si Si O O Si O Si Si O Hf O O O O O O O Hf Hf O O O Hf Hf O Hf O O O Hf Hf O Hf O O O Hf O O O O O O Hf O O O O Hf O O Hf O Hf Hf O O O O Hf O Hf O O O O O Hf O Hf Hf O Hf Hf O Hf O Hf O O O O O U Nd O O O O U O Nd O", "tags": "1001000100101011101011011101100011011110001100100000001011101111101100002221211212211121211222111111121212112122211111221221121112222212212221221111111111111", "positions_angstrom": [[2.439, 2.673, 10.001], [7.977, 2.748, 6.723], [0.426, 9.484, 7.305], [5.373, 7.632, 12.72], [2.584, 2.646, 5.595], [4.185, 0.449, 6.056], [9.515, 9.741, 5.118], [1.591, 5.713, 9.689], [2.039, 4.202, 7.622], [7.746, 1.691, 7.918], [0.172, 9.782, 12.031], [6.371, 1.012, 7.461], [2.638, 1.213, 9.303], [0.568, 9.525, 5.679], [6.102, 4.613, 12.719], [5.301, 5.066, 9.585], [1.734, 5.929, 11.263], [9.56, 9.828, 8.093], [6.441, 10.256, 10.112], [1.297, 8.131, 5.181], [8.709, 6.222, 9.884], [4.149, 0.691, 9.479], [8.597, 4.931, 5.481], [8.676, 8.146, 11.692], [7.582, 2.091, 9.476], [2.326, 2.974, 11.597], [0.085, 3.268, 6.093], [8.579, 5.517, 12.312], [5.576, 6.421, 10.448], [8.351, 9.051, 7.337], [9.152, 0.88, 7.923], [5.559, 10.349, 6.714], [3.73, 2.639, 12.354], [0.334, 6.675, 11.614], [2.138, 6.81, 7.357], [1.736, 0.205, 10.22], [9.653, 9.38, 9.627], [6.308, 1.964, 11.691], [1.791, 4.453, 11.961], [9.245, 4.48, 8.065], [2.243, 1.184, 7.748], [7.773, 6.522, 7.432], [9.209, 6.63, 11.361], [4.604, 7.372, 11.338], [9.147, 3.828, 6.557], [1.614, 5.299, 5.298], [5.349, 3.208, 12.185], [8.038, 7.598, 5.096], [1.598, 0.23, 5.346], [6.657, 4.666, 8.692], [1.607, 3.85, 6.103], [4.051, 5.562, 8.615], [10.165, 6.702, 6.461], [6.602, 9.758, 5.575], [7.162, 1.093, 10.685], [1.216, 6.734, 6.022], [2.506, 10.204, 12.88], [7.476, 6.243, 14.516], [5.018, 9.818, 9.486], [2.69, 1.112, 6.178], [7.527, 4.976, 13.406], [3.083, 6.758, 11.617], [9.288, 9.561, 11.186], [4.343, 8.709, 10.437], [1.448, 0.278, 11.815], [8.066, 5.465, 8.613], [4.954, 3.886, 10.63], [8.445, 0.413, 11.439], [8.619, 6.443, 6.06], [5.19, 9.317, 7.946], [2.451, 5.576, 8.37], [8.099, 9.102, 5.726], [5.529, 3.957, 21.087], [4.06, 7.457, 22.474], [2.764, 2.21, 22.849], [1.206, 5.498, 19.227], [5.206, 9.207, 22.9], [9.293, 2.661, 18.534], [8.739, 1.38, 15.487], [8.059, 3.958, 20.897], [5.541, 1.107, 15.974], [6.646, 5.707, 21.378], [1.395, 2.21, 21.374], [6.844, 3.737, 16.681], [6.956, 5.841, 19.176], [10.156, 7.24, 14.209], [1.397, 9.209, 21.372], [2.791, 3.712, 18.718], [10.458, 2.207, 22.901], [9.45, 0.707, 18.943], [7.946, 7.928, 16.694], [2.765, 9.212, 22.847], [2.763, 5.713, 22.848], [4.06, 0.457, 22.477], [10.261, 4.343, 18.193], [0.07, 10.238, 14.693], [2.232, 0.491, 18.61], [5.159, 9.998, 13.898], [2.668, 2.021, 14.97], [3.704, 9.765, 17.855], [6.372, 8.08, 14.367], [2.81, 7.459, 20.89], [9.519, 6.313, 18.075], [5.204, 5.706, 22.9], [1.507, 9.242, 19.314], [8.014, 5.71, 22.854], [6.508, 2.321, 19.296], [6.25, 4.114, 18.486], [0.279, 3.959, 21.088], [1.401, 3.657, 17.239], [0.28, 7.459, 21.087], [10.458, 9.209, 22.9], [9.31, 7.458, 22.48], [2.466, 7.38, 14.701], [1.352, 2.204, 19.374], [9.238, 6.559, 15.847], [2.317, 7.15, 17.513], [3.5, 8.291, 16.527], [4.058, 3.956, 22.478], [8.06, 0.458, 20.895], [6.57, 9.03, 19.279], [8.016, 2.21, 22.855], [8.061, 7.457, 20.896], [7.01, 2.406, 15.273], [9.782, 4.634, 16.196], [6.647, 2.209, 21.38], [8.071, 0.213, 17.655], [7.812, 9.398, 14.56], [4.412, 4.653, 18.231], [2.809, 0.459, 20.891], [5.532, 0.459, 21.088], [9.312, 0.457, 22.478], [0.281, 0.458, 21.084], [1.395, 5.71, 21.374], [7.89, 7.688, 18.753], [5.206, 2.208, 22.904], [6.648, 9.208, 21.377], [8.973, 9.822, 16.066], [5.534, 7.458, 21.087], [9.31, 3.958, 22.481], [8.015, 9.211, 22.853], [0.692, 7.562, 18.526], [2.807, 3.959, 20.893], [10.457, 5.709, 22.902], [9.499, 8.904, 18.955], [0.031, 8.218, 16.48], [5.289, 7.836, 15.95], [1.152, 8.674, 14.366], [0.241, 2.454, 15.445], [1.235, 1.876, 12.188], [8.128, 3.657, 14.093], [0.426, 0.56, 17.519], [2.667, 9.8, 15.456], [4.024, 0.876, 14.394], [5.505, 2.523, 13.878], [5.7, 0.445, 18.251], [3.676, 1.938, 18.371]]}, "structure_after_r2SCAN": {"cell_angstrom": [10.5, 10.5, 28.0], "elements": "O O O O O O O O O Si O O Si Si O Si Si Si O O O O O O O Si O O O O O Si O O O O O O O O O O Si Si Si O Si O O O Si O O O Si Si O O Si Si Si O Si O Si Si O O Si O Si Si O Hf O O O O O O O Hf Hf O O O Hf Hf O Hf O O O Hf Hf O Hf O O O Hf O O O O O O Hf O O O O Hf O O Hf O Hf Hf O O O O Hf O Hf O O O O O Hf O Hf Hf O Hf Hf O Hf O Hf O O O O O U Nd O O O O U O Nd O", "tags": "1001000100101011101011011101100011011110001100100000001011101111101100002221211212211121211222111111121212112122211111221221121112222212212221221111111111111", "positions_angstrom": [[2.372, 2.684, 9.959], [7.977, 2.748, 6.723], [0.426, 9.484, 7.305], [5.246, 7.718, 12.745], [2.584, 2.646, 5.595], [4.185, 0.449, 6.056], [9.515, 9.741, 5.118], [1.564, 5.75, 9.671], [2.039, 4.202, 7.622], [7.746, 1.691, 7.918], [0.088, 9.804, 12.052], [6.371, 1.012, 7.461], [2.611, 1.211, 9.307], [0.568, 9.525, 5.679], [5.919, 4.667, 12.721], [5.294, 5.074, 9.588], [1.669, 5.961, 11.249], [9.56, 9.828, 8.093], [6.4, 10.278, 10.131], [1.297, 8.131, 5.181], [8.679, 6.199, 9.907], [4.124, 0.701, 9.479], [8.597, 4.931, 5.481], [8.598, 8.17, 11.665], [7.558, 2.098, 9.473], [2.22, 2.99, 11.547], [0.085, 3.268, 6.093], [8.435, 5.583, 12.366], [5.527, 6.418, 10.49], [8.351, 9.051, 7.337], [9.152, 0.88, 7.923], [5.559, 10.349, 6.714], [3.622, 2.632, 12.302], [0.256, 6.661, 11.639], [2.138, 6.81, 7.357], [1.718, 0.2, 10.236], [9.641, 9.396, 9.631], [6.266, 2.003, 11.712], [1.737, 4.477, 11.923], [9.245, 4.48, 8.065], [2.243, 1.184, 7.748], [7.773, 6.522, 7.432], [9.129, 6.644, 11.391], [4.535, 7.392, 11.342], [9.147, 3.828, 6.557], [1.614, 5.299, 5.298], [5.247, 3.221, 12.166], [8.038, 7.598, 5.096], [1.598, 0.23, 5.346], [6.657, 4.666, 8.692], [1.607, 3.85, 6.103], [4.051, 5.562, 8.615], [10.165, 6.702, 6.461], [6.602, 9.758, 5.575], [7.112, 1.125, 10.695], [1.216, 6.734, 6.022], [2.353, 10.285, 12.951], [7.212, 6.372, 14.503], [4.99, 9.827, 9.484], [2.69, 1.112, 6.178], [7.319, 5.085, 13.419], [3.016, 6.785, 11.616], [9.218, 9.581, 11.175], [4.3, 8.712, 10.413], [1.35, 0.314, 11.81], [8.066, 5.465, 8.613], [4.914, 3.874, 10.599], [8.399, 0.444, 11.437], [8.619, 6.443, 6.06], [5.19, 9.317, 7.946], [2.451, 5.576, 8.37], [8.099, 9.102, 5.726], [5.021, 4.162, 21.085], [3.552, 7.663, 22.472], [2.256, 2.416, 22.847], [0.753, 5.68, 19.229], [4.698, 9.413, 22.898], [8.829, 2.863, 18.552], [8.419, 1.533, 15.552], [7.551, 4.164, 20.895], [5.162, 1.32, 16.048], [6.138, 5.913, 21.376], [0.887, 2.416, 21.372], [6.474, 3.963, 16.705], [6.451, 6.059, 19.18], [9.906, 7.372, 14.24], [0.888, 9.415, 21.37], [2.357, 3.889, 18.742], [9.949, 2.413, 22.899], [8.991, 0.914, 18.962], [7.528, 8.07, 16.657], [2.257, 9.418, 22.845], [2.255, 5.919, 22.846], [3.551, 0.663, 22.475], [9.823, 4.531, 18.206], [-0.252, 10.414, 14.734], [1.808, 0.675, 18.638], [4.871, 10.104, 14.03], [2.352, 2.168, 14.948], [3.326, 9.93, 17.986], [6.085, 8.211, 14.464], [2.302, 7.665, 20.888], [9.06, 6.491, 18.098], [4.696, 5.912, 22.898], [0.996, 9.462, 19.312], [7.506, 5.916, 22.852], [6.024, 2.522, 19.301], [5.814, 4.312, 18.487], [-0.229, 4.165, 21.086], [0.986, 3.799, 17.267], [-0.228, 7.665, 21.085], [9.95, 9.414, 22.898], [8.802, 7.664, 22.478], [2.137, 7.564, 14.791], [0.88, 2.376, 19.372], [8.886, 6.719, 15.85], [1.882, 7.37, 17.565], [3.164, 8.46, 16.653], [3.55, 4.162, 22.476], [7.552, 0.664, 20.893], [6.097, 9.231, 19.263], [7.508, 2.416, 22.853], [7.553, 7.663, 20.894], [6.726, 2.583, 15.347], [9.445, 4.814, 16.215], [6.139, 2.415, 21.378], [7.602, 0.425, 17.68], [7.524, 9.543, 14.58], [3.968, 4.813, 18.21], [2.301, 0.665, 20.889], [5.023, 0.665, 21.086], [8.804, 0.663, 22.476], [-0.227, 0.664, 21.082], [0.887, 5.916, 21.372], [7.403, 7.873, 18.738], [4.698, 2.413, 22.902], [6.139, 9.414, 21.375], [8.607, 10.006, 16.135], [5.025, 7.663, 21.084], [8.801, 4.164, 22.479], [7.507, 9.417, 22.85], [0.239, 7.75, 18.548], [2.299, 4.165, 20.891], [9.949, 5.915, 22.9], [9.02, 9.1, 18.889], [-0.357, 8.404, 16.487], [4.903, 7.934, 15.986], [0.833, 8.85, 14.455], [-0.059, 2.561, 15.575], [1.107, 1.915, 12.12], [7.88, 3.788, 14.182], [-0.031, 0.772, 17.495], [2.331, 9.982, 15.576], [3.738, 1.014, 14.43], [5.324, 2.568, 13.866], [5.274, 0.659, 18.293], [3.246, 2.109, 18.417]]}, "notes_on_the_results": {"known_limit": "Where our DFT code holds a lanthanide's 4f shell in the core, it uses pslibrary's PAW files with an added f projector. That projector was set by agreement with VASP, so a repeat in VASP isn't wholly independent. "}, "run_times": ["melt and quench of 2 cells with the learned potential PET-MAD, 64 runs (157 atoms): 1,991 to 5,179 s each on 4 vCPUs (AMD EPYC, Intel Xeon).", "r²SCAN relaxation in our DFT code, 126 runs (157 atoms): 367 to 2,082 s each on 16 vCPUs (AMD EPYC, Intel Xeon).", "HSE06 single point in our DFT code, 4 runs (157 atoms): 545 to 947 s each on 16 vCPUs (AMD EPYC)."]}